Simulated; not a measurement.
{"formula": "Cu3Mn3O8", "space_group": "P4_332", "property": "effective masses", "method": {"name": "r²SCAN+U without spin–orbit coupling or phonons, as the bare bands' conductivity masses, averaged over each edge's carriers at 300 K", "program": "The DFT code and BoltzTraP2 26.3.1", "known_error": "Our tests don't cover masses that fail their checks, or that are from a gap under 0.1 eV."}, "notes": ["These masses can depend strongly on the U, and with the same U two codes differed by a quarter in one of our tests. Real carriers in such a crystal may hop as small polarons, which are left out.", "The remaining notes are on the crystal's structure and ground state.", "r²SCAN binds monovalent Cu in oxides too weakly against divalent Cu and the metal, by about 0.1 eV for each Cu atom in our test against measurement. So it makes Cu₂O unstable against CuO and Cu, though the real one is stable.", "r²SCAN+U can choose the wrong magnetic order, or give one to a crystal that really has none."], "caution": "Some of these results are doubtful; see the notes after them.", "values": {"electron_mass_mₑ": null, "hole_mass_mₑ": null}, "structure": {"cell": {"a": 8.297}, "sites": [["Cu", "4a", 0.125, 0.125, 0.125], ["Cu", "8c", 0.5052, 0.5052, 0.5052], ["Mn", "12d", 0.125, 0.6216, 0.6284], ["O", "8c", 0.365, 0.365, 0.365], ["O", "24e", 0.1022, 0.8747, 0.1081]], "relaxed_in": "r²SCAN+U (U = 1.7 eV on Mn)", "starting_structure": "a calculated one from the Materials Project"}, "ground_state": {"method": "r²SCAN+U", "program": "dft", "energy_above_hull_meV_per_atom": 16, "magnetic_order": "ferrimagnetic"}, "notes_on_the_results": {"notes": ["Carrier masses, by BoltzTraP2 on the DFT code's bands in r²SCAN+U without spin–orbit coupling, whose gap is 0.10 eV. They are averaged over the carriers in all of a band edge's valleys at 300 K, with one relaxation time, and over magnetic domains. Below, k is in the reciprocal axes of the conventional cell. The figures in these notes are only a guide, and aren't given as values.", "Electrons, whose edge lies at a point near k = (0.13, 0.08, 0.07): 2.13 mₑ in all directions. Their density-of-states mass, that of one band with both spins which would hold as many carriers as all their valleys do, is 3.32 mₑ. At the edge's own wavevector, the next band of its spin lies 0.10 eV higher. Among the states within 0.1 eV of the edge, that vertical distance falls to zero. The other spin's edge lies about 1.50 eV higher.", "Holes, whose edge lies at Γ: 11.6 mₑ in all directions. Their density-of-states mass, that of one band with both spins which would hold as many carriers as all their valleys do, is 7.77 mₑ. At the edge's own wavevector, the next band of its spin lies 0.03 eV lower. Among the states within 0.1 eV of the edge, that vertical distance falls to zero. The other spin's edge lies about 0.59 eV lower.", "With a gap under 0.1 eV the masses are unsure, since a slight error in the levels could close it, or change a light mass greatly.", "The remaining notes are on the crystal's structure and ground state.", "In its magnetic order, a distortion strains the crystal by up to 2.3% and shifts atoms by up to 0.10 Å, which is averaged out in the structure that is given.", "The crystal has moments on Cu, which has no U, and in our tests on such compounds so narrow a gap in r²SCAN+U was typically a seventh of HSE06's."]}, "run_times": {"this_property": ["r²SCAN+U single point with band energies, 10 runs (56 atoms, 5×5×5 k-mesh, spin-polarised): from 79 s (bands at 1 k-point) to 8.3 min (bands at 160 k-points) on 16 vCPUs (AMD EPYC), summing to 57 min.", "BoltzTraP2, band interpolation and Boltzmann transport (56 atoms, 22 bands, 524 irreducible k-points): 19 s on 4 vCPUs (Intel Xeon).", "Together these used 15 vCPU-hours."]}}